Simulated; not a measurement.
{"formula": "Ti2CoIr2AuAl2", "space_group": "P-4m2", "property": "Bader charges", "method": {"name": "r²SCAN, with Bader's analysis of the density", "program": "our DFT code", "known_error": "In our tests on over 100 crystals, our DFT code's and VASP's mean charges of an element differed by 0.01 e in the median, and by about 0.3 e at most, in perchlorates, where our DFT code's match a calculation with all the electrons."}, "notes": ["Sites are numbered by element in the order of the structure's list, and are given only where an element's atoms differ by 0.05 e or more.", "A Bader charge is not an oxidation state: in a salt it's usually smaller, and in an alloy it also counts how the atoms share the space.", "Our own script averages the atoms' charges, and gives any maximum of the density on a bond between two like atoms of a non-metal or metalloid to those atoms.", "Electrons between the atoms, as in an electride, count as an atom's unless the density has a maximum there.", "The values leave out spin–orbit coupling.", "The remaining notes are on the crystal's structure and ground state.", "r²SCAN puts the magnetic metals Cr, Fe and Co too low in energy beside many of their compounds, so one that has been made can seem unstable, most of all where that element is among its competing phases.", "r²SCAN can give a metal moments that are too large, or that the real one lacks, and can choose the wrong order."], "caution": "The crystal's structure or ground state is in some doubt; see the notes after the results.", "structure": {"cell": {"a": 4.281, "c": 6.304}, "sites": [["Ti", "2g", 0, 0.5, 0.2354], ["Co", "1a", 0, 0, 0], ["Ir", "1b", 0.5, 0.5, 0], ["Ir", "1d", 0, 0, 0.5], ["Au", "1c", 0.5, 0.5, 0.5], ["Al", "2g", 0, 0.5, 0.7607]], "relaxed_in": "r²SCAN", "starting_structure": "a calculated one from the Open Quantum Materials Database"}, "values": {"mean_charges_e": {"Ti": 1.52, "Co": -0.59, "Ir": -2.49, "Au": -1.33, "Al": 1.92}, "charges_of_unlike_sites_e": {"Ir1": -2.78, "Ir2": -2.2}, "mean_basin_volumes_Å3": {"Ti": 9.1, "Co": 14.6, "Ir": 25.1, "Au": 20.9, "Al": 5.9}}, "ground_state": {"method": "r²SCAN", "program": "our DFT code", "energy_above_hull_meV_per_atom": 89, "magnetic_order": "ferromagnetic", "kind_of_order_is_decided_in_this_method": false}, "notes_on_the_results": {"notes": ["The remaining notes are on the crystal's structure and ground state.", "The magnetic order is undecided, since the lowest states are too close to rank with confidence."]}, "run_times": {"this_property": ["Our DFT code, r²SCAN single point with Bader charges (8 atoms, 720 k-points, spin-polarised): 2.0 min on 4 vCPUs (Intel Xeon)."]}}